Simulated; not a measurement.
{"formula": "Ta3Nb4In", "space_group": "P4/mmm", "property": "optical response and colour of a metal", "method": {"name": "r²SCAN", "program": "dft", "known_error": "In our tests on 21 metals, its reflectance near 633 nm missed the measured one by 4 percentage points in the median, but by 19 to 28 in copper, TiN and AuAl₂, and in an earlier test by 38 in VN."}, "notes": ["The spectrum is that of independent particles, without local fields or spin–orbit coupling. The free electrons' damping isn't calculated, but taken as 0.1 eV. The transitions between bands are smeared by 0.1 eV, and their lifetimes, which would smooth peaks and dips, are left out.", "A reflectance is a flat surface's at normal incidence, and the colour is that of its mirror reflection in daylight. They and ε are means over polarisations. The film is free-standing and has that mean ε, and the sunlight is AM1.5G. The sphere is far smaller than the wavelength, and a value for a range is a mean over photon energy. The dip is the lowest clear local minimum from 390 to 750 nm, and its place is only rough.", "The lowest plasmon is taken as the first energy at which ε₁ rises through zero with an ε₂ under 2, or under 5 if that zero is sharp. The strongest peak of energy loss can lie far higher. Over 8 eV ε₁ often grazes zero, so the plasmon can be many eV wide, and another zero could have counted. Its energy hasn't been tested against measurement."], "structure": {"cell": {"a": 4.705, "c": 6.658}, "sites": [["Ta", "1a", 0, 0, 0], ["Ta", "1b", 0, 0, 0.5], ["Ta", "1c", 0.5, 0.5, 0], ["Nb", "4i", 0, 0.5, 0.239], ["In", "1d", 0.5, 0.5, 0.5]], "relaxed_in": "r²SCAN", "starting_structure": "a calculated one from the Alexandria database"}, "values": {"unscreened_plasma_energy_of_free_electrons_eV": 4.82, "least_unscreened_plasma_energy_over_polarisations_eV": 4.7, "polarisation_of_plasmon_and_onset": "none, as they are those of the mean ε", "lowest_plasmon_eV": 20.4, "interband_onset_eV": null, "reflectance_percent": {"450 nm": 46, "550 nm": 57, "633 nm": 60, "650 nm": 60}, "permittivity_at_633_nm": {"ε1": -5.0, "ε2": 22}, "dip_in_reflectance": {"wavelength_nm": 460, "reflectance_percent": 46}, "interband_ε2": {"0.5 eV": 89, "0.75 eV": 49, "1 eV": 51, "1.25 eV": 42, "1.5 eV": 31, "2 eV": 21, "3 eV": 16, "5 eV": 15}, "plasmonic_quality_−ε1/ε2_at_633_nm": 0.23, "colour_CIELAB": {"L*": 80, "a*": -1, "b*": 10, "C*": 10}, "sunlight_absorbed_by_an_opaque_piece_percent": 37, "daylight_through_a_10_nm_film_percent": 23, "width_of_hyperbolic_range_eV": 0.0, "absorption_of_a_small_sphere_in_water_um2_per_um3": {"400 to 700 nm": 14, "700 to 1350 nm": 3.9}, "mean_interband_ε2_from_800_to_2500_nm": 49}, "ground_state": {"method": "r²SCAN", "program": "dft", "energy_above_hull_meV_per_atom": 66, "magnetic_order": "none"}, "notes_on_the_results": {"notes": ["The free electrons' plasma energy is 4.82 eV (4.7 across c and 5.0 along c). The mean ε₁ first rises through zero at 2.57 eV, but with an ε₂ of 14 that is too damped to count as a plasmon. The lowest zero that is sharp, or has little loss, is the plasmon at 20.40 eV.", "The mean ε₂ of the transitions between bands is already over 1 at 0.3 eV, the lowest energy that is looked at, so no onset is given. A clear window, in which it stays under 1 just above the plasmon, is looked for only where the plasmon lies under 5 eV.", "At 633 nm, depending on the polarisation, it reflects 57% across c and 65% along c, a contrast of 9 points by the unrounded values.", "The absorption of a small sphere of it in water has no strong, clear peak between 0.5 and 5 eV, but rises to 35 μm² per μm³ by 5 eV. The sphere's plasmon needs ε₁ near −3.5 and a small ε₂.", "From 3.57 eV to 3.69 eV, ε₁ is negative for one polarisation and positive for another, and that is the widest of several such stretches. But to count as hyperbolic it has to be larger in size than ε₂ in both, and no such range is 0.05 eV wide. Within that stretch it comes nearest at 3.62 eV, where ε is 0.50 + 17i across c and −0.43 + 16i along c."]}, "run_times": {"this_property": ["r²SCAN single point with independent-particle optics (8 atoms, 392 k-points, 196-point k-mesh for the optics, 133 bands, k·p interpolation between the k-points): 66 s on 4 vCPUs (AMD EPYC)."]}}